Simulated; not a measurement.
{"formula": "Ta2Rh2InSb", "space_group": "I-42d", "property": "refractive index and optical absorption", "method": {"name": "r²SCAN by independent particles, moved to HSE06's gap, without excitons, local fields, phonons or spin–orbit coupling", "program": "dft", "known_error": "In our tests on 54 crystals with direct gaps over 1.2 eV, it missed the refractive index measured below the gap by 3% on average, while Abbe numbers were about a quarter too high, and absorption near the edge was often only half the measured."}, "notes": ["If p, d or f levels of Sb form a band edge, spin–orbit coupling mixes them, which can brighten a weak or forbidden transition, though not one that parity forbids, and can shrink the spread between polarisations.", "The onsets share the error of HSE06's gap. In our tests on 13 compounds of Ru, Rh or Os without moments, to which it gave under 2.3 eV, HSE06's gap was always wider than the measured one, by 0.35 eV on average.", "The remaining notes are on the crystal's structure and ground state.", "In an intermetallic compound, boride, carbide or silicide of a transition metal, the gap in r²SCAN can be too wide as well as too narrow."], "caution": "Some of these results are doubtful; see the notes after them.", "structure": {"cell": {"a": 6.15, "c": 12.325}, "sites": [["Ta", "8c", 0, 0, 0.2463], ["Rh", "8d", 0.2592, 0.25, 0.125], ["In", "4a", 0, 0, 0], ["Sb", "4b", 0, 0, 0.5]], "relaxed_in": "r²SCAN", "starting_structure": "a calculated one from the Open Quantum Materials Database"}, "values": {"refractive_index_at_long_wavelengths": 4.17, "electronic_permittivity": 17.4, "refractive_index_at_589_nm": 5.59, "refractive_index_at_589_nm_by_polarisation": {"across c": 5.56, "along c": 5.65}, "birefringence_at_long_wavelengths": 0.008, "birefringence_at_589_nm": 0.095, "abbe_number": null, "onset_of_direct_absorption_at_1_per_μm_eV": 1.6, "onset_above_band_gap_eV": 0.27, "onset_of_direct_absorption_at_10_per_μm_eV": 2.11, "direct_absorption_at_589_nm_per_μm": 9.7, "efficiency_of_an_ideal_solar_cell_0.5_μm_thick_by_direct_absorption_percent": 26.3}, "ground_state": {"method": "r²SCAN", "program": "dft", "energy_above_hull_meV_per_atom": 19, "magnetic_order": "none"}, "notes_on_the_results": {"notes": ["Every transition is moved up by 0.41 eV, which makes the least direct gap 1.33 eV, as in HSE06. That is also its band gap.", "The transition across r²SCAN's least direct gap, at Γ, is weak: its Kane energy 2|p|²/m is 0.57 eV, as a mean over polarisations (0.86 across c and 0.00 along c). That is summed over the 2 transitions within about 0.03 eV of the lowest. The first transition at that point whose mean Kane energy is 1 eV or more lies 0.91 eV higher.", "Some polarisation reaches 1 per μm at 1.59 eV, and at 1.79 eV all of them do, a spread of 0.20 eV. By axis, it is first reached at 1.59 eV across c and 1.79 eV along c.", "Up to 8 eV, the mean ε₂, smoothed, has peaks of 43 at 2.9 eV and 18 at 5.6 eV.", "Light of 589 nm lies above the direct gap, so the index there is the real part of a complex one, which we haven't tested and which can change fast with the wavelength. The mean index rises by 0.8444 from 656 to 486 nm, for an Abbe number of 5.4, which doesn't count, since the crystal absorbs at or near those wavelengths.", "Sunlight (AM1.5G) offers 35.3 mA/cm² above the band gap of 1.33 eV, of which a film 500 nm thick on a mirror, with no reflection at its front, absorbs 27.8. With only the radiative loss of a perfect absorber with that gap, a film's efficiency would be 26.3%.", "Spin–orbit coupling, which is left out, narrows the least direct gap by 0.12 eV, and may move the onsets by as much."]}, "run_times": {"this_property": ["HSE06 single point with band energies (12 atoms, 75 k-points, bands at 3 k-points): 60 s on 16 vCPUs (AMD EPYC).", "r²SCAN single point with independent-particle optics, 2 runs (12 atoms, 147 k-points): 39 s (1 k-point for the optics, 58 empty bands) and 10 min (86 empty bands) on 4 vCPUs (AMD EPYC).", "Together these used 59 vCPU-minutes."]}}